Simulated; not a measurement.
{"molecule": "As(OMe)", "what": "The cross section and rate for the ionisation of methoxoarsenic by electrons, with its polarisability, in the gas", "formula": "CH3AsO", "ligands": {"OMe": "methoxo"}, "about": "Each species is calculated as one molecule in vacuum, in its lowest form found. Molecules are chosen to fill series, and some have never been made.", "series": ["The ions of M(OMe), in the gas", "The ions of AsX, in the gas", "The ions of AsHₙ(OMe), in the gas", "The ions of As(OMe)ₙ, in the gas"], "method": {"structure": "The lowest form found of the neutral, a triplet, from starts that the learned potential OrbMol-v2 proposed. It was relaxed in ωB97X-D3(BJ), in PySCF.", "cross_section": "The binary-encounter-Bethe (BEB) model of Kim and Rudd (Phys. Rev. A 50, 3954), a formula with no fitted constant, on the binding and kinetic energies of Hartree–Fock orbitals from PySCF 2.15.1. Those are in def2-TZVP. The level with the largest share (96%) of the orbital that ωB97X-D3(BJ)'s ion lacks is moved to ωB97M-V's vertical ionisation energy, as is any that lies above that, and the others keep Hartree–Fock's energies, which are often too deep. The rates depend strongly on those levels, so they're rougher than the peak. It's the total over all the ions that a collision gives, but leaves out excitation followed by autoionisation. Orbitals of like energies are listed together. Atoms beyond Ne have that basis uncontracted, and SBKJC core potentials, after Huo and Kim (Chem. Phys. Lett. 319, 576). Ionisation from those cores is left out.", "on_G₀W₀'s_levels": "The same sum, on ωB97X-D3(BJ)'s orbitals in that basis, with their binding energies from PySCF's G₀W₀ (density-fitted, by analytic continuation), and with no level moved. Each estimates a band of the photoelectron spectrum, without spin–orbit coupling, though beyond about 20 eV a real band often breaks up into satellites. Levels that DFT puts deeper than 40 eV only keep DFT's energies, and are marked so. A level's make-up is Löwdin's, in the free atoms' orbitals. Each spin has levels of its own, which only roughly stand for the ion's multiplets.", "dipole_and_polarisability": "ωB97M-V without its VV10 term, in PySCF, with all electrons in x2c-TZVPPall and diffuse functions. The polarisability is the electronic part alone, from the dipole in small static fields."}, "checks_against_measurements": ["On 13 measured peak cross sections of main-group molecules (etchants, CO2 and halides of Si, Ga, Ge and Sn), BEB on Hartree–Fock's levels is off by a mean of 1.54 Å² (20.6%), and it misses the limits that were set beforehand (20% in values, 50% in their differences, and 85% of those with the right sign). Its mean signed error is -9.8%, and its largest is 3.71 Å². Its differences between related molecules are 38% off, and 10 of the 11 that are clearly not zero have the right sign. On those 13, BEB on G₀W₀'s levels is off by 22.7%, and misses the limits too. On 7 more (alcohols, oxides of nitrogen and C2H2), which are too few to judge, the two are off by 12.5% and 20.6%, or 16.1% and 19.5% with a rough value for SiMe4.", "The rates, and the cross sections away from the peak, aren't checked.", "On 240 measured photoelectron bands up to 20 eV, of 50 small closed-shell molecules with no metal (matched in order), G₀W₀ is off by a mean of 0.24 eV (1.6%) and at most 1.0 eV, which passes the limit of 3% that was set beforehand. On 58 measured first bands of closed shells, many with heavy atoms, G₀W₀ is off by a mean of 0.15 eV (1.3%) and at most 0.5 eV, which passes the limit of 3% that was set beforehand. Radicals' aren't checked.", "On 16 measured polarisabilities (of hydrides, halides, three metallocenes and OsO4), ωB97M-V is off by a mean of 0.31 Å³ (3.6%), which passes the limit of 6% that was set beforehand, as do its trends. It had no case like this one, so this counts as unchecked."], "vertical_ionisation_energy_eV": {"ωB97M-V": 8.2, "PBE0-D3(BJ)": 8.3, "r²SCAN-D4": 8.3, "B2GP-PLYP-D3(BJ)": 8.17, "CCSD(T)": 8.22}, "Hartree–Fock_orbitals_[binding_eV,kinetic_eV,electrons]": [[9.0, 22.8, 1, "moved to the ionisation energy"], [9.4, 18.6, 1], [12.1, 39.4, 1], [12.3, 50.3, 1], [12.9, 44.4, 1], [13.2, 43.8, 1], [14.6, 33.6, 1], [16.1, 40.1, 1], [16.5, 37.8, 1], [16.9, 33.0, 1], [17.0, 36.4, 1], [17.4, 37.0, 1], [19.3, 33.9, 1], [21.8, 26.0, 1], [25.4, 38.8, 2], [36.6, 68.0, 2], [306.9, 436.0, 2], [559.5, 794.5, 2]], "BEB_cross_section_Å²": {"10 eV": 0.3, "12 eV": 0.758, "15 eV": 1.64, "20 eV": 3.26, "30 eV": 5.69, "50 eV": 7.61, "70 eV": 7.99, "100 eV": 7.72, "200 eV": 6.09, "500 eV": 3.56, "1000 eV": 2.15}, "its_peak": {"eV": 72, "Å²": 7.99}, "BEB_rate_coefficient_for_Maxwellian_electrons_m³_per_s": {"kT = 2 eV": {"value": 3.9e-16, "with_the_methods'_highest_and_lowest_ionisation_energies": [3.7e-16, 4e-16]}, "kT = 3 eV": {"value": 2.4e-15, "with_the_methods'_highest_and_lowest_ionisation_energies": [2.4e-15, 2.5e-15]}, "kT = 5 eV": {"value": 1.3e-14, "with_the_methods'_highest_and_lowest_ionisation_energies": [1.3e-14, 1.3e-14]}, "kT = 10 eV": {"value": 6e-14, "with_the_methods'_highest_and_lowest_ionisation_energies": [5.9e-14, 6e-14]}}, "on_G₀W₀'s_levels": {"G₀W₀_levels_[binding_eV,kinetic_eV,electrons,make-up]": [[8.4, 25.6, 1, "80% As 4p"], [8.9, 19.6, 1, "91% As 4p"], [11.1, 50.4, 1, "66% O 2p"], [11.5, 46.4, 1, "53% O 2p"], [12.0, 46.2, 2, "52% O 2p"], [14.1, 36.4, 1, "31% As 4s, 27% O 2p"], [15.1, 42.0, 1, "38% O 2p"], [15.7, 33.8, 3, "45% C 2p, 24% O 2p"], [16.0, 33.9, 1, "45% C 2p, 27% O 2p"], [18.1, 31.6, 1, "40% As 4s, 28% O 2p"], [19.3, 28.0, 1, "52% As 4s"], [22.8, 39.4, 2, "36% C 2s, 26% H 1s"], [31.2, 68.0, 2, "65% O 2s"], [280.9, 435.6, 2, "99% C 1s", "DFT's"], [523.3, 793.9, 2, "100% O 1s", "DFT's"]], "BEB_cross_section_Å²": {"10 eV": 0.323, "12 eV": 0.834, "15 eV": 1.86, "20 eV": 3.73, "30 eV": 6.39, "50 eV": 8.43, "70 eV": 8.79, "100 eV": 8.46, "200 eV": 6.63, "500 eV": 3.86, "1000 eV": 2.33}, "its_peak": {"eV": 70, "Å²": 8.79}, "BEB_rate_coefficient_for_Maxwellian_electrons_m³_per_s": {"kT = 2 eV": 4.3e-16, "kT = 3 eV": 2.7e-15, "kT = 5 eV": 1.5e-14, "kT = 10 eV": 6.7e-14}, "agreement": "Its first level, at 8.36 eV, is 2% above ωB97M-V's vertical ionisation energy without its spin–orbit shift. Its peak is 10% above that on Hartree–Fock's levels, and its rate at kT = 3 eV is 12% above theirs."}, "in_ωB97M-V": {"dipole_moment_D": 1.23, "mean_polarisability_Å³": 7.48}, "atoms_in_ωB97X-D3(BJ)_Å": "As 0.000 0.000 0.000; C -0.989 1.702 -1.947; O -0.870 0.357 -1.500; H -1.564 1.685 -2.875; H -1.517 2.318 -1.212; H -0.006 2.142 -2.144", "run_times": ["ωB97X-D3(BJ) relaxations of a neutral species, with its vibrations, and its single points in four functionals and with spin–orbit coupling, and its ions at that structure, its Hartree–Fock orbitals and its dipole in small fields, in PySCF (6 atoms): 377 s on 4 vCPUs (AMD EPYC).", "ωB97X-D3(BJ) single points of a neutral and its cation, with the neutral's Hartree–Fock orbitals and G0W0 levels, in PySCF (6 atoms): 30 s on 4 vCPUs (AMD EPYC)."]}